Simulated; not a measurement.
{"formula": "Ba2LuSbO6", "space_group": "Fm-3m", "property": "Mössbauer parameters", "of": {"nucleus": "121Sb"}, "method": {"name": "r²SCAN", "program": "dft", "known_error": "In our tests its isomer shifts missed 16 measured ones by 0.5 mm/s on average, and its quadrupole couplings missed 83 measured ones of various elements, three of them Sb's, by 10% in the median."}, "notes": ["The parameters are for atoms at rest. Velocities are for the γ ray of 37.13 keV.", "The isomer shift is against InSb, from the density at the nucleus by a straight line that is fitted to the measured shifts of 16 sites. In our tests that line put InSb itself at +0.47 mm/s, and not at zero. How well it ranks similar crystals hasn't been tested.", "The values leave out spin–orbit coupling.", "The remaining notes are on the crystal's structure and ground state.", "The gap in r²SCAN is typically 20 to 30% too narrow, by our tests."], "caution": "The crystal's structure or ground state is in some doubt; see the notes after the results.", "values": {"sites": {"Sb": {"isomer_shift_mm_per_s": 8.41, "quadrupole_coupling_mm_per_s": 0}}}, "structure": {"cell": {"a": 8.365}, "sites": [["Ba", "8c", 0.25, 0.25, 0.25], ["Lu", "4a", 0, 0, 0], ["Sb", "4b", 0.5, 0.5, 0.5], ["O", "24e", 0.2617, 0, 0]], "relaxed_in": "r²SCAN", "starting_structure": "a calculated one from the Materials Project"}, "ground_state": {"method": "r²SCAN", "program": "dft", "energy_above_hull_meV_per_atom": 0, "magnetic_order": "none"}, "notes_on_the_results": {"notes": ["By Löwdin's projections, Sb's valence shell holds 0.94 s and 1.80 p electrons. These counts move charge from anions to cations, so they compare only between sites with like neighbours, and to about 0.03 electron. In a few test crystals an s electron was worth about −19 mm/s of shift, and a p electron +1.", "The remaining notes are on the crystal's structure and ground state.", "Learned potentials relaxed some other structures of this formula and put them higher, and DFT didn't calculate them, so one may still be lower."]}, "run_times": {"this_property": ["r²SCAN single point with electric field gradients (10 atoms, 7×7×7 k-mesh): 8 s on 4 vCPUs (AMD EPYC).", "r²SCAN single point (10 atoms, 7×7×7 k-mesh): 8 s on 4 vCPUs (AMD EPYC).", "Together these used 64 vCPU-seconds."]}}